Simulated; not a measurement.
{"formula": "ScCoC2", "space_group": "P4/nmm", "property": "optical response and colour of a metal", "method": {"name": "r²SCAN", "program": "dft", "known_error": "In our tests on 21 metals, its reflectance near 633 nm missed the measured one by 4 percentage points in the median, but by 19 to 28 in copper, TiN and AuAl₂, and in an earlier test by 38 in VN."}, "notes": ["The spectrum is that of independent particles, without local fields or spin–orbit coupling. The free electrons' damping isn't calculated, but taken as 0.1 eV. The transitions between bands are smeared by 0.1 eV, and their lifetimes, which would smooth peaks and dips, are left out.", "A reflectance is a flat surface's at normal incidence, and the colour is that of its mirror reflection in daylight. They and ε are means over polarisations. The film is free-standing and has that mean ε, and the sunlight is AM1.5G. The sphere is far smaller than the wavelength, and a value for a range is a mean over photon energy. The dip is the lowest clear local minimum from 390 to 750 nm, and its place is only rough.", "The lowest plasmon is taken as the first energy at which ε₁ rises through zero with an ε₂ under 2, or under 5 if that zero is sharp. The strongest peak of energy loss can lie far higher. Over 8 eV ε₁ often grazes zero, so the plasmon can be many eV wide, and another zero could have counted. Its energy hasn't been tested against measurement.", "The remaining notes are on the crystal's structure and ground state.", "A real form can lie above another if it is made at high pressure or temperature. DFT can also misrank two forms, as r²SCAN puts rutile above anatase, and hcp Co above bcc.", "r²SCAN puts the magnetic metals Cr, Fe and Co too low in energy beside many of their compounds, so one that has been made can seem unstable, most of all where that element is among its competing phases."], "structure": {"origin_choice": 2, "cell": {"a": 3.339, "c": 7.173}, "sites": [["Sc", "2c", 0.25, 0.25, 0.346], ["Co", "2a", 0.75, 0.25, 0], ["C", "2c", 0.25, 0.25, 0.6533], ["C", "2c", 0.25, 0.25, 0.8502]], "relaxed_in": "r²SCAN", "starting_structure": "a calculated one from the Materials Project"}, "values": {"unscreened_plasma_energy_of_free_electrons_eV": 2.81, "least_unscreened_plasma_energy_over_polarisations_eV": 2.51, "polarisation_of_plasmon_and_onset": "along c", "lowest_plasmon_eV": 8.7, "interband_onset_eV": null, "reflectance_percent": {"450 nm": 44, "550 nm": 48, "633 nm": 54, "650 nm": 55}, "permittivity_at_633_nm": {"ε1": -0.86, "ε2": 19}, "dip_in_reflectance": {"wavelength_nm": 410, "reflectance_percent": 40}, "interband_ε2": {"0.5 eV": 27, "0.75 eV": 41, "1 eV": 30, "1.25 eV": 32, "1.5 eV": 29, "2 eV": 18, "3 eV": 11, "5 eV": 8.9}, "plasmonic_quality_−ε1/ε2_at_633_nm": 0.05, "colour_CIELAB": {"L*": 75, "a*": 2, "b*": 6, "C*": 6}, "sunlight_absorbed_by_an_opaque_piece_percent": 47, "daylight_through_a_10_nm_film_percent": 28, "width_of_hyperbolic_range_eV": 0.0, "absorption_of_a_small_sphere_in_water_um2_per_um3": {"400 to 700 nm": 16, "700 to 1350 nm": 4.6}, "mean_interband_ε2_from_800_to_2500_nm": 34}, "ground_state": {"method": "r²SCAN", "program": "dft", "energy_above_hull_meV_per_atom": 9, "magnetic_order": "none"}, "notes_on_the_results": {"notes": ["The free electrons' plasma energy is 2.81 eV (2.5 across c and 3.3 along c). The plasmon is given for light polarised along c, where the crystal conducts best. That polarisation's ε₁ first rises through zero at 0.42 eV, but with an ε₂ of 34 that is too damped to count as a plasmon. The lowest zero that is sharp, or has little loss, is the plasmon at 8.70 eV.", "Up to 8 eV, the mean ε₂ of the transitions between bands has local peaks of 43 at 0.7 eV and 9.2 at 5.1 eV. For light polarised along c, the ε₂ of the transitions between bands is already over 1 at 0.3 eV, the lowest energy that is looked at, so no onset is given. A clear window, in which it stays under 1 just above the plasmon, is looked for only where the plasmon lies under 5 eV.", "At 633 nm, by axis, ε is −1.5 + 16i across c and 0.49 + 25i along c. Depending on the polarisation, it reflects 52% across c and 57% along c, a contrast of 5 points.", "The absorption of a small sphere of it in water has no strong, clear peak between 0.5 and 5 eV, but rises to 47 μm² per μm³ by 5 eV. The sphere's plasmon needs ε₁ near −3.5 and a small ε₂.", "From 2.14 eV to 3.80 eV, ε₁ is negative for one polarisation and positive for another, and that is the widest of several such stretches. But to count as hyperbolic it has to be larger in size than ε₂ in both, and no such range is 0.05 eV wide. Within that stretch it comes nearest at 3.53 eV, where ε is 3.1 + 14i across c and −2.6 + 12i along c.", "The remaining notes are on the crystal's structure and ground state.", "Another structure of this formula, one built by analogy with a form of LuCoC₂, in space group Amm2, lies 7 meV per atom below the crystal."]}, "run_times": {"this_property": ["r²SCAN single point with independent-particle optics (8 atoms, 726 k-points, 48 empty bands): 5.9 min on 4 vCPUs (AMD EPYC)."]}}